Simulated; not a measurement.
{"formula": "AuPuO5", "space_group": "P-1", "property": "band gap", "method": {"name": "HSE06, without phonons or spin–orbit coupling", "program": "dft", "known_error": "We have no test on such magnets, and in our tests on four magnetic dioxides of actinides HSE06 missed the measured gap by 0.3 eV on average."}, "notes": ["Whether the gap is direct is judged in the zone of the magnetic cell, which is twice as large as the crystal's primitive cell and folds its bands.", "Spin–orbit coupling, which is left out, splits a partly filled f shell, and may change this gap markedly.", "The remaining notes are on the crystal's structure and ground state.", "A partly filled 5f shell has several states in r²SCAN, and a calculation can end in one that is up to 0.1 eV per atom above the lowest, with another gap and another ranking of the magnetic orders.", "r²SCAN puts the filled 5f levels of plutonium too high and the empty ones too low, so the real gap may be much wider than r²SCAN's, as it was by 1.5 to 2 eV in our tests of three dioxides.", "r²SCAN can choose the wrong magnetic order, or give one to a crystal that really has none."], "caution": "The crystal's structure or ground state is in some doubt; see the notes after the results.", "values": {"band_gap_eV": 1.37, "gap_type": "indirect", "least_direct_gap_eV": 1.62, "band_gap_with_spin_orbit_eV": null}, "structure": {"cell": {"a": 4.105, "b": 5.002, "c": 5.381, "alpha": 90.87, "beta": 95.98, "gamma": 110.93}, "sites": [["Au", "1a", 0, 0, 0], ["Pu", "1g", 0, 0.5, 0.5], ["O", "1h", 0.5, 0.5, 0.5], ["O", "2i", 0.1238, 0.8518, 0.3168], ["O", "2i", 0.1555, 0.728, 0.8223]], "relaxed_in": "r²SCAN", "starting_structure": "a calculated one from the Alexandria database"}, "ground_state": {"method": "r²SCAN", "program": "dft", "energy_above_hull_meV_per_atom": 184, "band_gap_eV": 0.47, "band_gap_with_spin_orbit_eV": 0.51, "magnetic_order": "antiferromagnetic"}, "notes_on_the_results": {"notes": ["HSE06 with spin–orbit coupling isn't set up here for magnets. The change that the coupling makes in r²SCAN would leave a gap of 1.41 eV, but what it does to this partly filled shell there needn't hold in HSE06.", "The remaining notes are on the crystal's structure and ground state.", "The ground state's moments on plutonium are the spins alone, without the orbital moments that spin–orbit coupling brings. The real moments on plutonium, and their order, may be quite different, or they may vanish."]}, "run_times": {"this_property": ["HSE06 single point with band energies (14 atoms, 36 k-points, bands at 4 k-points, spin-polarised): 6.2 min on 16 vCPUs (Intel Xeon).", "PBEsol+U single point, 6 runs (14 atoms, 12 k-points, spin-polarised): 10 to 15 s each on 4 vCPUs (Intel Xeon), summing to 68 s.", "PBEsol+U search for the lowest filling of the orbitals (14 atoms, 12 k-points, spin-polarised, light settings): 12 s on 4 vCPUs (Intel Xeon).", "HSE06 single point (14 atoms, 36 k-points, spin-polarised): 5.8 min on 16 vCPUs (Intel Xeon).", "Together these used 3.3 vCPU-hours."]}}